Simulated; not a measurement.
{"formula": "Sn3WO6", "space_group": "C2/c", "property": "vacancy", "of": {"defect": "O vacancy", "site": ["O", "8f", 0.2101, 0.1407, 0.0596], "charge": 0}, "method": {"name": "r²SCAN+rVV10 supercell, relaxed in a fixed cell", "program": "dft", "known_error": "In 25 pure metals the vacancy's energy was 0.3 eV from the measured one on average and up to 1.1 eV off, and O's in twelve oxides 0.8 eV and up to 1.9; no alloy or metallic compound was checked, and of magnetic compounds only two oxides, whose O vacancies were 0.3 and 0.9 eV too high."}, "notes": ["It is in a supercell of 120 atoms that repeats every 12.7 Å.", "In the compound the chemical potential of O is at most its element's, and wherever it is lower, the vacancy costs less by as much.", "Only the neutral defect was calculated, though in a crystal with a gap a charged one may cost less.", "An element's sites are numbered in the order in which the structure lists them.", "The values leave out spin–orbit coupling.", "The remaining notes are on the crystal's structure and ground state.", "The gap in r²SCAN+rVV10 is typically 20 to 30% too narrow, by our tests."], "structure": {"cell": {"a": 12.684, "b": 8.04, "c": 13.693, "beta": 111.49}, "sites": [["Sn", "8f", 0.0733, 0.1262, 0.1171], ["Sn", "8f", 0.1624, 0.4364, 0.3721], ["Sn", "8f", 0.1668, 0.1494, 0.8844], ["W", "8f", 0.0792, 0.3689, 0.5913], ["O", "8f", 0.0441, 0.1453, 0.5432], ["O", "8f", 0.0455, 0.4004, 0.0796], ["O", "8f", 0.0634, 0.3568, 0.8799], ["O", "8f", 0.1707, 0.3417, 0.722], ["O", "8f", 0.1869, 0.3926, 0.5307], ["O", "8f", 0.2101, 0.1407, 0.0596]], "relaxed_in": "r²SCAN+rVV10", "starting_structure": "a calculated one from the Materials Project"}, "values": {"formation_energy_with_its_atom_put_in_its_element_eV": 4.42, "the_same_with_no_atom_moved_eV": 4.59, "element_as": "O₂ molecules", "change_of_net_moment_muB": 0.0}, "ground_state": {"method": "r²SCAN+rVV10", "program": "dft", "energy_above_hull_meV_per_atom": 35, "magnetic_order": "none"}, "notes_on_the_results": {"notes": ["Of the sites that DFT relaxed, the cheapest is O6.", "Relaxing moves the nearest atoms: 4 Sn by between 0.22 Å inwards and 0.28 Å outwards. The only distance that shortens by 0.4 Å or more, to under 3.6 Å, is O–Sn, from 2.72 to 2.30 Å.", "The crystal's gap in r²SCAN+rVV10 is 2.09 eV, and the vacancy leaves 2.0 electrons in it, about 0.8 eV above the valence band.", "A learned potential (PET-OMat) gave DFT its first guesses. It also pushed the atoms around this vacancy to look for other minima, and the lowest that it reached in that way led DFT to the same energy as another starting structure. From the undistorted crystal, DFT reached the same energy. Also relaxed: O3, 0.12 eV higher (its largest move is Sn's 0.40 Å, its shortest new contact is O–Sn at 2.77 Å and its highest filled level lies about 0.9 eV above the valence band); O5, 0.19 eV higher (its largest move is Sn's 0.62 Å, its shortest new contact is Sn–W at 2.99 Å and its highest filled level lies about 1.0 eV above the valence band); O1, 0.35 eV higher (its largest move is Sn's 0.37 Å and its highest filled level lies about 0.8 eV above the valence band); O2, 0.48 eV higher; O4 from the undistorted crystal, 1.03 eV higher."]}, "run_times": {"this_property": ["The learned potential PET-OMat, relaxations of a supercell with a vacancy (119 atoms, 6 defect positions): 7.1 min on 16 vCPUs (AMD EPYC).", "r²SCAN+rVV10 relaxation in a fixed cell, 15 runs (5 k-points): from 50 s (120 atoms, 6 steps) to 4.2 min (119 atoms, 18 steps) on 16 vCPUs, summing to 33 min.", "r²SCAN+rVV10 single point, 38 runs: from 9 s (40 atoms, 15 k-points) to 2.5 min (119 atoms, 5 k-points, spin-polarised) on 16 vCPUs, summing to 56 min.", "Together these used 26 vCPU-hours.", "Its runs, timed or not, include those on the perfect crystal, but not any shared ones behind its element's energy."]}}